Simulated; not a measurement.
{"formula": "Sc3CF3", "space_group": "R-3", "property": "electric field gradients and quadrupole couplings", "method": {"name": "r²SCAN+rVV10", "program": "dft", "known_error": "In our tests on 74 crystals, 83 quadrupole couplings of various elements lay typically 10% from the measured ones, and within 25% four times in five, though small ones can be far off."}, "notes": ["The gradients are for atoms at rest. Vzz is the tensor's principal value of largest size. A coupling is the size of eQVzz/h, for the isotope's tabulated quadrupole moment Q (Stone, IAEA, INDC(NDS)-0833, 2021)."], "caution": "Some of these results are doubtful; see the notes after them.", "values": {"sites": {"Sc": {"Vzz_1e21_V_per_m2": 4.53, "asymmetry": 0.59, "Vzz_axis": "towards a neighbouring F", "isotope": "45Sc", "quadrupole_coupling_size_MHz": 24.1, "highest_NQR_line_MHz": 4.98}, "C": {"Vzz_1e21_V_per_m2": -0.32, "asymmetry": 0.0}, "F": {"Vzz_1e21_V_per_m2": -1.48, "asymmetry": 0.12}}}, "structure": {"cell": {"a": 5.717, "c": 19.362}, "sites": [["Sc", "18f", 0.0008, 0.3546, 0.4332], ["C", "6c", 0, 0, 0.1668], ["F", "18f", 0.0051, 0.3167, 0.6215]], "relaxed_in": "r²SCAN+rVV10", "starting_structure": "a calculated one from the Alexandria database"}, "ground_state": {"method": "r²SCAN+rVV10", "program": "dft", "energy_above_hull_meV_per_atom": 40, "magnetic_order": "none"}, "notes_on_the_results": {"notes": ["At C and F, a coarser mesh of k-points may change the gradient by up to a quarter, or by 0.04 × 10²¹ V/m² where it is small."]}, "run_times": {"this_property": ["r²SCAN+rVV10 single point with electric field gradients, 2 runs (14 atoms): 10 s (675 k-points) and 19 s (11×11×11 k-mesh) on 16 vCPUs (AMD EPYC)."]}}